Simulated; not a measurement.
{"formula": "K3RhF6", "space_group": "C2/m", "property": "effective masses", "method": {"name": "r²SCAN without spin–orbit coupling or phonons, as the bare bands' conductivity masses, averaged over each edge's carriers at 300 K", "program": "The DFT code and BoltzTraP2 26.3.1"}, "notes": ["A carrier's mass is the harmonic mean over directions.", "The distance to the next band is the least at one k-point, among the states within 0.1 eV of the edge.", "Values are capped at 50 mₑ. A heavier mass is only rough, and the interpolation's noise can make it far too light.", "Coordinates of k are in the reciprocal axes of the conventional cell.", "The remaining notes are on the crystal's structure and ground state.", "In our tests on compounds of Rh, Ir, Pd, Pt or Au with oxygen or a halogen, the gap in r²SCAN was typically 30 to 50% narrower than HSE06's, which may itself be too wide."], "caution": "Some of these results are doubtful; see the notes after them.", "values": {"electron_mass_mₑ": 7.2, "electron_masses_by_direction_mₑ": {"along b": 6.0, "at 15° from c": 7.2, "at 15° from the normal to the bc plane": 9.0}, "electron_density_of_states_mass_mₑ": 12, "effective_density_of_conduction_states_at_300_K_per_cm3": 1.1e+21, "conduction_bottom_at": "zone-boundary point k = (1, 0, 0)", "distance_to_the_next_conduction_band_eV": 0.01, "hole_mass_mₑ": 45, "hole_masses_by_direction_mₑ": {"along b": 36, "at 4° from a": 40, "at 4° from the normal to the ab plane": "over 50"}, "hole_density_of_states_mass_mₑ": 43, "effective_density_of_valence_states_at_300_K_per_cm3": 7e+21, "valence_top_at": "zone-boundary point k = (1, 0, 0)", "distance_to_the_next_valence_band_eV": 0.0}, "structure": {"cell": {"a": 10.421, "b": 6.055, "c": 6.324, "beta": 123.15}, "sites": [["K", "2a", 0, 0, 0], ["K", "4i", 0.2396, 0, 0.7274], ["Rh", "2d", 0, 0.5, 0.5], ["F", "4i", 0.289, 0, 0.19], ["F", "8j", 0.0591, 0.2702, 0.3449]], "relaxed_in": "r²SCAN", "starting_structure": "a calculated one from the Open Quantum Materials Database"}, "ground_state": {"method": "r²SCAN", "program": "dft", "energy_above_hull_meV_per_atom": 18, "magnetic_order": "none"}, "notes_on_the_results": {"notes": ["Holes, whose edge lies at the zone-boundary point k = (1, 0, 0): 35.8 mₑ along b, 39.6 at 4° from a and 77 at 4° from the normal to the ab plane, with a harmonic mean of 45.4. Their density-of-states mass, with all bands and valleys, is 42.6 mₑ. At the edge's own wavevector, the next band lies 0.03 eV lower. Among the states within 0.1 eV of the edge, that vertical distance falls to zero.", "The remaining notes are on the crystal's structure and ground state.", "The crystal lies 18 meV per atom above another structure of this formula, one built by analogy with a form of K₃RhCl₆, in space group P2_1/c."], "on_the_method": {"known_error": "We have no test on bands as narrow as its electrons' and holes', whose masses depend strongly on the functional, and whose real carriers often hop as small polarons."}}, "run_times": {"this_property": ["r²SCAN single point with band energies (10 atoms, 60 k-points, bands at 95 k-points): 17 s on 4 vCPUs (Intel Xeon).", "r²SCAN single point with band energies, 3 runs (10 atoms, 60 k-points): from 12 s (bands at 283 k-points) to 13 s (bands at 320 k-points) on 16 vCPUs (Intel Xeon), summing to 37 s.", "BoltzTraP2, band interpolation and Boltzmann transport (10 atoms, 5 bands, 354 irreducible k-points): 5 s on 4 vCPUs (AMD EPYC).", "Together these used 11 vCPU-minutes."]}}